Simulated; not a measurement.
{"formula": "MnS", "space_group": "P6_3mc", "property": "electric field gradients and quadrupole couplings", "method": {"name": "r²SCAN", "program": "dft", "known_error": "In our tests on 74 crystals, none a known magnet or with a U, 83 quadrupole couplings lay typically 10% from the measured ones, but small ones can be far off, and in four salts with nearly degenerate d orbitals Fe's Mössbauer splittings were mostly 1.6 to 3 times too large."}, "notes": ["The gradients are for atoms at rest. Vzz is the tensor's principal value of largest size. A coupling is the size of eQVzz/h, for the isotope's tabulated quadrupole moment Q (Stone, IAEA, INDC(NDS)-0833, 2021).", "The gradients are those of the magnetic state, whose order, uneven filling of the orbitals or slight distortion can give a site a gradient or an asymmetry that the structure's symmetry forbids. Where it makes a site's atoms differ, the largest is given. An NQR line leaves out the hyperfine field of that order, which would split it.", "The remaining notes are on the crystal's structure and ground state.", "r²SCAN can choose the wrong magnetic order, or give one to a crystal that really has none."], "caution": "Some of these results are doubtful; see the notes after them.", "values": {"sites": {"Mn": {"Vzz_1e21_V_per_m2": 0.074, "asymmetry": 0.84, "Vzz_axis": "at right angles to c", "isotope": "55Mn", "quadrupole_coupling_size_MHz": 0.591, "highest_NQR_line_MHz": 0.16}, "S": {"Vzz_1e21_V_per_m2": 0.12, "asymmetry": 0.48, "isotope": "33S", "quadrupole_coupling_size_MHz": 0.201, "highest_NQR_line_MHz": 0.104}}}, "structure": {"cell": {"a": 3.92, "c": 6.426}, "sites": [["Mn", "2b", "1/3", "2/3", 0], ["S", "2b", "1/3", "2/3", 0.3744]], "relaxed_in": "r²SCAN", "starting_structure": "a calculated one from the Materials Project"}, "ground_state": {"method": "r²SCAN", "program": "dft", "energy_above_hull_meV_per_atom": 0, "magnetic_order": "antiferromagnetic"}, "notes_on_the_results": {"notes": ["By Löwdin's projections, Mn's d orbitals hold 5.37 electrons, and dxy + dx²−y² − (dxz + dyz)/2 − dz² is 0.00, with z along the axis of Vzz. These counts move charge from anions to cations, so they compare only between sites with like neighbours, and to about 0.03 electron. A positive imbalance makes Vzz more positive, but uneven p orbitals, which aren't counted, often outweigh it.", "Where the asymmetry is near 1, Vzz's sign and axis say little.", "The remaining notes are on the crystal's structure and ground state.", "In its magnetic order, a distortion strains the crystal by up to 0.3%, which is averaged out in the structure that is given.", "Without a U, the gap in r²SCAN of a compound with moments on an open d shell can be several times too narrow."]}, "run_times": {"this_property": ["r²SCAN single point with electric field gradients (16 atoms, 216 k-points, spin-polarised): 24 s on 16 vCPUs (AMD EPYC).", "r²SCAN single point (16 atoms, 216 k-points, spin-polarised): 38 s on 16 vCPUs (AMD EPYC).", "Together these used 17 vCPU-minutes."]}}